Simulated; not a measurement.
{"formula": "Cu2CrS4", "space_group": "P-42m", "property": "Raman spectrum", "method": {"name": "harmonic modes at Γ, from force constants by displacements in r²SCAN+rVV10, and Born charges and Raman tensors by perturbation theory in r²SCAN, with Placzek's formula for a powder's areas at 532 nm and 300 K, off resonance", "program": "The DFT code, with our own scripts for the modes, their symmetries and their areas", "known_error": "In our tests on 40 insulators, half of 110 measured Raman lines were met within 1.4%, and nine in ten within 7%."}, "notes": ["Strongest means of largest area. Widths aren't calculated, and a narrow line may stand taller.", "Only a few kinds of bond are examined in naming a mode's motion, so it may also stretch others.", "Copper's filled 3d levels lie too high in r²SCAN, which often makes the gap far too narrow, so the electrons' response may be several times too large.", "Stability away from Γ wasn't calculated.", "The remaining notes are on the crystal's structure and ground state.", "r²SCAN+rVV10 puts Cu's and Ag's filled d levels too high, so such a compound's gap is typically 0.6 to 1.1 eV too narrow, and can close."], "caution": "Some of these results are doubtful; see the notes after them.", "structure": {"cell": {"a": 5.207, "c": 5.124}, "sites": [["Cu", "2e", 0.5, 0, 0], ["Cr", "1a", 0, 0, 0], ["S", "4n", 0.2301, 0.2301, 0.2503]], "relaxed_in": "r²SCAN+rVV10", "starting_structure": "a calculated one, made by putting other elements into a structure from the Materials Project or the Crystallography Open Database and relaxing it with the learned potential PET-OMat"}, "values": {"lines_allowed_by_symmetry": 11, "strongest_line_cm-1": null, "strongest_line_percent_of_area": null, "strongest_line_efficiency_1e-9_per_cm_per_sr": null, "total_efficiency_1e-9_per_cm_per_sr": null, "lines": [{"frequency_cm-1": 106, "symmetry": "E", "area_percent_of_strongest": null, "kinetic_energy_and_motion": "Cu 57%, S 40%"}, {"frequency_cm-1": 161, "symmetry": "B2", "area_percent_of_strongest": null, "kinetic_energy_and_motion": "S 45%, Cr 35%, Cu 20%"}, {"frequency_cm-1": 214, "symmetry": "E", "area_percent_of_strongest": null, "kinetic_energy_and_motion": "Cu 60%, S 39%"}, {"frequency_cm-1": 241, "symmetry": "B2", "area_percent_of_strongest": null, "kinetic_energy_and_motion": "S 61%, Cu 37%; stretches Cu–S"}, {"frequency_cm-1": 249, "symmetry": "A1", "area_percent_of_strongest": null, "kinetic_energy_and_motion": "S 100%"}, {"frequency_cm-1": 250, "symmetry": "E", "area_percent_of_strongest": null, "kinetic_energy_and_motion": "S 54%, Cu 27%, Cr 19%; stretches Cu–S"}, {"frequency_cm-1": 319, "symmetry": "E", "area_percent_of_strongest": null, "kinetic_energy_and_motion": "S 81%; stretches Cu–S"}, {"frequency_cm-1": 337, "symmetry": "B1", "area_percent_of_strongest": null, "kinetic_energy_and_motion": "S 100%; stretches Cu–S"}, {"frequency_cm-1": 426, "symmetry": "A1", "area_percent_of_strongest": null, "kinetic_energy_and_motion": "S 100%; stretches Cr–S"}, {"frequency_cm-1": 480, "symmetry": "B2", "area_percent_of_strongest": null, "kinetic_energy_and_motion": "S 53%, Cr 45%; stretches Cr–S"}, {"frequency_cm-1": 481, "symmetry": "E", "area_percent_of_strongest": null, "kinetic_energy_and_motion": "Cr 53%, S 44%; stretches Cr–S"}], "optical_modes_by_where_symmetry_allows_them": {"Raman": "2A1 + B1", "Raman and infrared": "3B2 + 5E", "neither Raman nor infrared": "2A2"}, "mean_electronic_permittivity": 7.89}, "ground_state": {"method": "r²SCAN+rVV10", "program": "dft", "energy_above_hull_meV_per_atom": 153, "magnetic_order": "none"}, "notes_on_the_results": {"notes": ["In r²SCAN+rVV10 the least direct gap is only 0.55 eV, under our limit of 0.7 eV, below which a response of third order depends strongly on the gap, and may not be converged. So the lines' areas are unsettled, and nothing that rests on them counts as a value.", "By the unsettled areas, the line of largest area, at 426 cm⁻¹ and of symmetry A1, has an efficiency of 6589 × 10⁻⁹ per cm and steradian, and 45% of the area of all the transverse lines. Together, they have 14495 × 10⁻⁹ per cm and steradian.", "In the vibration at 426 cm⁻¹, with the largest move of an atom taken as 0.1 Å, the first-order changes of length include +0.10 Å for Cr–S (2.12 Å long) and +0.04 Å for Cu–S (2.25 Å long).", "With a least direct gap of only 0.55 eV in r²SCAN+rVV10, the Raman strengths are rough, and in our test a gap of 1.2 eV gave ZnO the wrong strongest line. They grow fast as a gap narrows, so any error in the gap shows in them, and a laser of 2.33 eV that is near the real gap, or above it, gives other strengths, by resonance.", "Polar modes are given at their transverse frequencies, with only the Raman area that is scattered within about 15 cm⁻¹ of those. Their longitudinal and oblique waves scatter at other frequencies, up to 491 cm⁻¹, and are left out of the lines, the total and the shares.", "The remaining notes are on the crystal's structure and ground state.", "Another structure of this formula, one built by analogy with a form of Cu₂WS₄, in space group I-42m, lies 7 meV per atom below the crystal."]}, "run_times": {"this_property": ["r²SCAN+rVV10 finite-difference Γ-point phonons with their ground state (7 atoms, 250 k-points): 69 s on 16 vCPUs (Intel Xeon).", "r²SCAN DFPT permittivity and Born charges with their ground state (7 atoms, 250 k-points, further k-points of its own for the field's response): 45 s on 4 vCPUs (Intel Xeon 6975P-C).", "r²SCAN DFPT Raman tensors and χ⁽²⁾ with their ground state (7 atoms, 5×5×5 k-mesh, 7×7×7 k-mesh for the density and further k-points of its own for the field's response): 72 s on 16 vCPUs (Intel Xeon).", "Together these used 41 vCPU-minutes."]}}